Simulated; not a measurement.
{"formula": "NaCaB5O6(OH)6·5H2O", "space_group": "P-1", "property": "the elastic constants, and the bulk, shear and Young's moduli", "method": {"name": "small strains, starting from the crystal as relaxed in PBE+D3", "program": "our DFT code", "run_in": "PBE+D3", "as_run": ["Our DFT code strained the relaxed crystal, in PBE+D3."], "in_general": "The cell is strained slightly along each independent direction, its atoms are relaxed, and the elastic constants are read from the stresses, in the ground state's own method and magnetic order. The moduli are Hill's means for a dense polycrystal at 0 K. They say how a perfect crystal gives at first, and nothing of when it yields or breaks. Our DFT code, VASP or ABINIT gives the forces and stresses, and our own scripts fit the constants to them. Outside our DFT code they also relax the atoms, and they correct VASP's stress for its cutoff."}, "notes": ["Our DFT code strained the relaxed crystal, in PBE+D3."], "structure": {"cell": {"a": 6.609, "b": 8.71, "c": 12.772, "alpha": 104.96, "beta": 90.59, "gamma": 108.39}, "sites": [["Na", "2i", 0.2456, 0.4721, 0.0001], ["Ca", "2i", 0.2987, 0.1441, 0.525], ["H", "2i", 0.0319, 0.7855, 0.5555], ["H", "2i", 0.0948, 0.5857, 0.8402], ["H", "2i", 0.0694, 0.0848, 0.7083], ["H", "2i", 0.0981, 0.0939, 0.9197], ["H", "2i", 0.1258, 0.1468, 0.106], ["H", "2i", 0.1214, 0.4035, 0.3286], ["H", "2i", 0.1327, 0.824, 0.8196], ["H", "2i", 0.1745, 0.4341, 0.6305], ["H", "2i", 0.3012, 0.076, 0.729], ["H", "2i", 0.339, 0.1855, 0.972], ["H", "2i", 0.2905, 0.586, 0.4975], ["H", "2i", 0.324, 0.801, 0.0914], ["H", "2i", 0.3308, 0.7973, 0.9641], ["H", "2i", 0.4216, 0.5362, 0.6459], ["H", "2i", 0.3931, 0.3593, 0.801], ["H", "2i", 0.493, 0.4457, 0.1816], ["B", "2i", 0.1033, 0.6464, 0.2284], ["B", "2i", 0.222, 0.7634, 0.4286], ["B", "2i", 0.207, 0.1873, 0.2736], ["B", "2i", 0.3308, 0.9461, 0.2985], ["B", "2i", 0.4299, 0.8251, 0.7712], ["O", "2i", 0.0027, 0.4858, 0.8617], ["O", "2i", 0.0593, 0.1131, 0.1697], ["O", "2i", 0.0748, 0.8391, 0.4958], ["O", "2i", 0.0929, 0.6236, 0.3313], ["O", "2i", 0.1397, 0.3105, 0.3526], ["O", "2i", 0.189, 0.1856, 0.9811], ["O", "2i", 0.2123, 0.7953, 0.2082], ["O", "2i", 0.2029, 0.0582, 0.3281], ["O", "2i", 0.224, 0.1493, 0.7111], ["O", "2i", 0.2454, 0.7648, 0.8198], ["O", "2i", 0.3104, 0.4394, 0.5975], ["O", "2i", 0.3463, 0.7018, 0.493], ["O", "2i", 0.38, 0.8972, 0.3941], ["O", "2i", 0.395, 0.7717, 0.0242], ["O", "2i", 0.4297, 0.2649, 0.2424], ["O", "2i", 0.4663, 0.9709, 0.7425], ["O", "2i", 0.4821, 0.4637, 0.8545]], "relaxed_in": "PBE+D3", "starting_structure": "a measured one from the Crystallography Open Database"}, "values": {"bulk_modulus_in_GPa": 40, "shear_modulus_in_GPa": 20, "Young's_modulus_in_GPa": 52}, "notes_on_the_results": {"notes": ["Elastic constants in GPa (atoms relaxed under strains of about 1%, x along a and y in the plane of a and b): C₁₁ = 82.5, C₁₂ = 18.6, C₁₃ = 21.3, C₂₂ = 88.5, C₂₃ = 26.2, C₃₃ = 68.7, C₄₄ = 19.7, C₅₅ = 15.7, C₆₆ = 14.7, C₁₄ = 1.3, C₁₅ = −0.2, C₁₆ = 4.8, C₂₄ = −6.8, C₂₅ = 1.0, C₂₆ = 7.7, C₃₄ = −1.6, C₃₅ = −1.0, C₃₆ = 2.9, C₄₅ = 3.9, C₄₆ = 0.1, C₅₆ = −0.7.", "A polycrystal, by Hill's mean: bulk modulus 40.2 GPa, shear modulus 20.1 GPa, Young's modulus 51.7 GPa, Poisson's ratio 0.29."]}, "run_times": {"this_calculation": ["Our DFT code, PBE+D3 relaxation in a fixed cell for the elastic constants, 13 runs (80 atoms, 30 k-points): from 21 s (1 step) to 73 s (7 steps) on 16 vCPUs, summing to 11 min."]}}